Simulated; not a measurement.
{"formula": "CaZn(CO3)2", "space_group": "R-3", "property": "point defect", "of": {"defect": "Li on Zn's site"}, "method": {"name": "r²SCAN supercell at one k-point, searched from several starting structures in PBEsol, corrected for its size, and set against HSE06's band edges", "program": "VASP 6.6.1, with our DFT code for the band edges and the permittivity, and pydefect 0.10.1 for the correction", "known_error": "Twenty-four acceptors' levels were 0.26 eV from measured ones on average, and mostly too deep, and localised holes were up to 0.8 eV too deep; formation energies were 0.5 eV off for Schottky and Frenkel pairs, nearly all in halides, and a like calculation of neutral oxygen vacancies was 0.8 eV off."}, "notes": ["Charges from +1 to −1 were calculated, in a supercell of 80 atoms whose images lie 9.6 Å apart. There, at one mean-value k-point, away from Γ, VASP relaxed eight defect structures with PBEsol, and then, with r²SCAN, the best at each charge that the defect held. A relaxation stops, often at its first step in the second functional, once it is predicted to gain under 4 meV more in the first or 8 meV in the second, and that gain is counted. One that runs out of steps may have up to 50 meV left. The size correction (after Kumagai and Oba) uses a static permittivity of 8.0 to 9.9 by axis.", "The remaining notes are on the crystal's structure and ground state.", "The gap in r²SCAN is typically 20 to 30% too narrow, by our tests."], "caution": "Some of these results are doubtful; see the notes after them.", "values": {"host_band_gap_eV": 6.18, "stable_charges": [0, -1], "further_charges_may_be_stable": true, "transition_levels": [{"charges": "0/-1", "above_valence_band_eV": 1.45, "below_conduction_band_eV": 4.73, "kind": "hole localised at the defect"}], "formation_energy_with_fermi_level_at_valence_band_top_eV": {"0": 1.18, "-1": 2.63}, "formation_energy_with_fermi_level_in_mid_gap_eV": -0.46, "growth_for_these_energies": {"favours_the_defect": "most", "chemical_potentials_from_elements_at_0_K_eV": {"Li": -3.47, "Zn": -2.67}, "in_equilibrium_with": ["O₂ gas at 1000 K and 1 bar", "solid ZnCO₃ from the Materials Project", "solid CO₂ from the Materials Project", "solid Li₂CO₃ from the Materials Project"]}, "unpaired_electrons": {"0": 1, "-1": 0}, "capture_of_a_carrier": {"charge_before": 0, "captures": "electron", "zero_phonon_line_eV": 4.73, "relaxation_energy_eV": 1.28, "mean_phonon_energy_meV": 85, "huang_rhys_factor": 15.0, "classical_barrier_to_nonradiative_capture_eV": 2.33, "emission_peak_if_radiative_eV": 3.45, "emission_width_at_300_K_eV": 0.81}}, "structure": {"cell": {"a": 4.812, "c": 16.017}, "sites": [["Ca", "3a", 0, 0, 0], ["Zn", "3b", 0, 0, 0.5], ["C", "6c", 0, 0, 0.2423], ["O", "18f", 0.0275, 0.2799, 0.2436]], "relaxed_in": "r²SCAN", "starting_structure": "a calculated one from the Materials Project"}, "ground_state": {"method": "r²SCAN", "program": "our DFT code", "energy_above_hull_meV_per_atom": 1, "magnetic_order": "none"}, "notes_on_the_results": {"notes": ["Aligned by the mean electrostatic potential, HSE06's valence-band top lies 0.94 eV below r²SCAN's, and its conduction-band bottom 0.48 eV above r²SCAN's, whose gap is 4.75 eV with the supercell's settings. Unless it is said below, a deep level stays put while those edges move, so its depth changes by that edge's shift.", "At the level (0/−1) the hole is localised on and around one O (one with 1 C, 1 Ca and 1 Li neighbours). Its energy is taken from the orbital that it empties, in the distorted cell with that orbital filled, since r²SCAN would spread it out, and moves with the valence-band top from r²SCAN to HSE06. It isn't known whether the defect can turn positive, since no starting structure put a second hole into the first one's distortion.", "At a charge of −1, it has 6 O at 2.12 to 2.15 Å, where Zn had 6 O at 2.10 Å. At a charge of 0 the defect has the localised hole. 51% of its orbital is on one O, with 42% in all on two more O nearby. The first O's bond to C, of 1.27 Å, hardly changes, its bond to Li, of 2.12 Å, lengthens by 0.29 Å, and its bond to Ca, of 2.32 Å, lengthens by 0.12 Å.", "At a charge of 0 the defect can capture an electron from the conduction-band bottom, which frees 4.73 eV. The atoms then move, by 2.8 amu^½ Å in mass-weighted distance, and give 1.28 eV to phonons, so the emission peaks at 3.45 eV. Of that relaxation, 0.45 eV is the correction for the cell's size, mostly for the ions' polarisation beyond it. The motion and its forces are only those within the cell. By the forces that set off that motion, the phonons' mean energy is 85 meV, and so the Huang–Rhys factor is 15. That makes the band 0.78 eV wide at half its height in the cold, and 0.81 eV at 300 K. The two states' parabolas cross 2.3 eV up, which is the classical barrier to capture without light. Any error in HSE06's gap passes into these energies. Stiff modes rule the phonons' mean energy, so the Huang–Rhys factor is a lower bound. The electron is taken from its band's edge, though by this method it first traps itself in this crystal, by 0.84 eV, which would lower the zero-phonon line by as much. In our tests in GaN, this method's emission peaks were 0.15 to 0.9 eV too low.", "By this method a hole also traps itself in the perfect crystal, by 0.79 eV, so no more than the rest of its depth binds it to the defect.", "O₂ is taken as no richer than at 1000 K and 1 bar, and all else is at 0 K. With the Fermi level less than 3.55 eV below the conduction-band bottom its energy is below zero, so it would form until it had pushed the Fermi level back.", "Only the nearest neighbours are listed, so longer bonds may be left out. HSE06 often makes so wide a gap too narrow, by a few tenths of an eV or, in the widest, by over 2 eV, so levels may lie further from one edge or both than is given, and one just inside the true gap may be missed. The edges' error also passes into the formation energies of charged states, and of those with a shallow or localised carrier."]}, "run_times": {"this_property": ["Our DFT code, r²SCAN single point (10 atoms, 98 k-points): 5 s on 4 vCPUs (AMD EPYC).", "Our DFT code, HSE06 single point with band energies (10 atoms, 4×4×4 k-mesh, bands at 2 k-points): 18 s on 16 vCPUs (AMD EPYC).", "Our DFT code, r²SCAN single point with band energies (10 atoms, 196 k-points, bands at 4 k-points): 7 s on 4 vCPUs (AMD EPYC).", "Our DFT code, r²SCAN DFPT Γ-point phonons, permittivity and Born charges with their ground state (10 atoms, 98 k-points, further k-points of its own for the field's response): 14 s on 16 vCPUs (AMD EPYC).", "pydefect, finite-size charge corrections, 14 runs: 2 to 3 s each on 4 vCPUs (AMD EPYC), summing to 31 s.", "Its runs, timed or not, include those on the perfect crystal, and any on an element, but not those behind its hull of competing phases."]}}